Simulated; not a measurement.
{"formula": "Mg4Zn3", "space_group": "P6/mmm", "property": "optical response and colour of a metal", "method": {"name": "r²SCAN", "program": "dft", "known_error": "In our tests on 21 metals, its reflectance near 633 nm missed the measured one by 4 percentage points in the median, but by 19 to 28 in copper, TiN and AuAl₂, and in an earlier test by 38 in VN."}, "notes": ["The spectrum is that of independent particles, without local fields or spin–orbit coupling. The free electrons' damping isn't calculated, but taken as 0.1 eV. The transitions between bands are smeared by 0.1 eV, and their lifetimes, which would smooth peaks and dips, are left out.", "A reflectance is a flat surface's at normal incidence, and the colour is that of its mirror reflection in daylight. They and ε are means over polarisations. The film is free-standing and has that mean ε, and the sunlight is AM1.5G. The sphere is far smaller than the wavelength, and a value for a range is a mean over photon energy.", "The lowest plasmon is taken as the first energy at which ε₁ rises through zero with an ε₂ under 2, or under 5 if that zero is sharp. The strongest peak of energy loss can lie far higher. Over 8 eV ε₁ often grazes zero, so the plasmon can be many eV wide, and another zero could have counted. Its energy hasn't been tested against measurement."], "values": {"unscreened_plasma_energy_of_free_electrons_eV": 6.72, "polarisation_of_plasmon_and_onset": "none, as they are those of the mean ε", "lowest_plasmon_eV": 11.67, "interband_onset_eV": null, "reflectance_percent": {"450 nm": 83, "550 nm": 86, "633 nm": 84, "650 nm": 83}, "permittivity_at_633_nm": {"ε1": -35, "ε2": 24}, "interband_ε2": {"0.5 eV": 116, "0.75 eV": 98, "1 eV": 71, "1.25 eV": 49, "1.5 eV": 42, "2 eV": 21, "3 eV": 6.2, "5 eV": 1.1}, "plasmonic_quality_−ε1/ε2_at_633_nm": 1.5, "colour_CIELAB": {"L*": 94, "a*": -1, "b*": 1, "C*": 2}, "sunlight_absorbed_by_an_opaque_piece_percent": 16, "daylight_through_a_10_nm_film_percent": 15, "width_of_hyperbolic_range_eV": 0.0, "absorption_of_a_small_sphere_in_water_um2_per_um3": {"400 to 700 nm": 6.1, "700 to 1350 nm": 1.7}, "mean_interband_ε2_from_800_to_2500_nm": 73}, "structure": {"cell": {"a": 5.134, "c": 5.612}, "sites": [["Mg", "2c", "1/3", "2/3", 0], ["Mg", "2e", 0, 0, 0.2497], ["Zn", "3g", 0.5, 0, 0.5]], "relaxed_in": "r²SCAN", "starting_structure": "a calculated one from the Alexandria database"}, "ground_state": {"method": "r²SCAN", "program": "dft", "energy_above_hull_meV_per_atom": 33, "magnetic_order": "none"}, "notes_on_the_results": {"notes": ["With the transitions between bands, the lowest plasmon lies at 11.67 eV, where the mean ε₁ rises through zero and ε₂, with the free electrons' part, is 0.27.", "The mean ε₂ of the transitions between bands is already over 1 at 0.3 eV, the lowest energy that is looked at, so no onset is given. A clear window, in which it stays under 1 just above the plasmon, is looked for only where the plasmon lies under 5 eV.", "The absorption of a small sphere of it in water has no strong, clear peak between 0.5 and 5 eV, but rises to 176 μm² per μm³ by 5 eV. The sphere's plasmon needs ε₁ near −3.5 and a small ε₂."]}, "run_times": {"this_property": ["r²SCAN single point with independent-particle optics (7 atoms, 648 k-points, 77 bands, k·p interpolation between the k-points): 57 s on 4 vCPUs (AMD EPYC)."]}}